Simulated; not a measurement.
{"formula": "Na2ZnCl4", "space_group": "Pnma", "property": "band gap under pressure", "method": {"name": "r²SCAN, from cells of slightly less and more volume with the shape and atoms relaxed, at 0 K", "program": "our DFT code", "known_error": "In our tests of r²SCAN on nine mostly stiff crystals without moments, the gap's dE/d ln V was on average 1.0 eV from the measured one and its dE/dP 7 meV per GPa, though a soft crystal's error per GPa can be many times that."}, "notes": ["The remaining notes are on the crystal's structure and ground state.", "The gap of a halide in r²SCAN is typically 25 to 35% too narrow, by our tests."], "caution": "Some of these results are doubtful; see the notes after them.", "values": {"gap_slope_with_pressure_meV_per_GPa": 52.2, "gap_slope_with_log_volume_eV": -0.99, "least_direct_gap_slope_with_log_volume_eV": -0.99, "hydrostatic_bulk_modulus_GPa": 19.0}, "structure": {"cell": {"a": 13.672, "b": 8.025, "c": 6.385}, "sites": [["Na", "4a", 0, 0, 0], ["Na", "4c", 0.23, 0.25, 0.4912], ["Zn", "4c", 0.4085, 0.25, 0.9116], ["Cl", "4c", 0.0623, 0.25, 0.7322], ["Cl", "4c", 0.4085, 0.25, 0.2626], ["Cl", "8d", 0.1656, 0.5255, 0.2595]], "relaxed_in": "r²SCAN", "starting_structure": "a calculated one from the Materials Project"}, "ground_state": {"method": "r²SCAN", "program": "our DFT code", "energy_above_hull_meV_per_atom": 0, "band_gap_eV": 5.35, "magnetic_order": "none"}, "notes_on_the_results": {"notes": ["With 2% less and more volume (steps of 0.02 in ln V), and the shape and atoms relaxed, the pressure changes by +0.40 and −0.36 GPa, which is a bulk modulus of 19.0 GPa. Each 1% of volume changes a by 0.46%, b by 0.39% and c by 0.16%.", "The r²SCAN gap changes by +19 meV when squeezed and by −20 meV when stretched, so dE/d ln V is −0.99 eV and dE/dP is 52.2 meV per GPa.", "The gap stays direct, so the least direct gap has nearly the same slope.", "A slope of under 1 eV in the volume is within the method's error, so even its sign is unsure.", "The remaining notes are on the crystal's structure and ground state.", "Only estimates put some other structures of this formula higher, so one may still be lower. They rest partly on a stored DFT result in ABINIT's r²SCAN, shifted by a fit to the scale of our DFT code's r²SCAN, and partly on structures that a learned potential relaxed, and DFT didn't."]}, "run_times": {"this_property": ["Our DFT code, r²SCAN relaxation in a fixed cell, 6 runs (28 atoms, 60 k-points): from 17 s (2 steps) to 33 s (4 steps) on 16 vCPUs (AMD EPYC), summing to 2.4 min.", "Our DFT code, r²SCAN single point with band energies, 3 runs (28 atoms, 18 k-points, bands at 33 k-points): 13 to 25 s each on 16 vCPUs (AMD EPYC), summing to 54 s.", "Together these used 53 vCPU-minutes."]}}